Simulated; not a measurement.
{"formula": "La2Cd2AsPO2", "space_group": "P4mm", "property": "effective masses", "method": {"name": "r²SCAN without spin–orbit coupling or phonons, as the bare bands' conductivity masses, averaged over each edge's carriers at 300 K", "program": "The DFT code and BoltzTraP2 26.3.1", "known_error": "In our tests against HSE06 with spin–orbit coupling, r²SCAN's mean masses were 8% off for the electrons of 12 semiconductors and 13% off for the holes of nine, which were mostly too light."}, "notes": ["A carrier's mass is the harmonic mean over directions.", "The distance to the next band is the least at one k-point, among the states within 0.1 eV of the edge.", "The remaining notes are on the crystal's structure and ground state.", "The gap in r²SCAN is typically 20 to 30% too narrow, by our tests."], "structure": {"cell": {"a": 4.204, "c": 9.221}, "sites": [["La", "1a", 0, 0, 0], ["La", "1b", 0.5, 0.5, 0.253], ["Cd", "2c", 0.5, 0, 0.6338], ["As", "1a", 0, 0, 0.4408], ["P", "1b", 0.5, 0.5, 0.8156], ["O", "2c", 0.5, 0, 0.1267]], "relaxed_in": "r²SCAN", "starting_structure": "a calculated one from the Open Quantum Materials Database"}, "values": {"electron_mass_mₑ": 0.46, "electron_masses_by_direction_mₑ": {"in the ab plane": 0.37, "along c": 0.88}, "electron_density_of_states_mass_mₑ": 0.54, "effective_density_of_conduction_states_at_300_K_per_cm3": 9.9e+18, "conduction_bottom_at": "Γ", "distance_to_the_next_conduction_band_eV": 0.05, "hole_mass_mₑ": 0.47, "hole_masses_by_direction_mₑ": {"in the ab plane": 0.35, "along c": 1.7}, "hole_density_of_states_mass_mₑ": 1.5, "effective_density_of_valence_states_at_300_K_per_cm3": 4.6e+19, "valence_top_at": "Γ", "distance_to_the_next_valence_band_eV": 0.0}, "ground_state": {"method": "r²SCAN", "program": "dft", "energy_above_hull_meV_per_atom": 5, "magnetic_order": "none"}, "notes_on_the_results": {"notes": ["Two bands meet at the valence top, to within 5 meV."]}, "run_times": {"this_property": ["r²SCAN single point with band energies (8 atoms, 64 k-points, bands at 40 k-points): 20 s on 4 vCPUs (Intel Xeon).", "r²SCAN single point with band energies, 5 runs (8 atoms, 64 k-points): from 10 s (bands at 320 k-points) to 18 s (bands at 252 k-points) on 16 vCPUs, summing to 66 s.", "BoltzTraP2, band interpolation and Boltzmann transport (8 atoms, 5 bands, 706 irreducible k-points): 18 s on 4 vCPUs (AMD EPYC).", "Together these used 20 vCPU-minutes."]}}